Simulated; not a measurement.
{"formula": "Ca2Pd3ZnSn4", "space_group": "P-4m2", "property": "Bader charges", "method": {"name": "r²SCAN, with Bader's analysis of the density", "program": "our DFT code", "known_error": "In our tests on over 100 crystals, our DFT code's and VASP's mean charges of an element differed by 0.01 e in the median, and by about 0.3 e at most, in perchlorates, where our DFT code's match a calculation with all the electrons."}, "notes": ["Sites are numbered by element in the order of the structure's list, and are given only where an element's atoms differ by 0.05 e or more.", "A Bader charge is not an oxidation state: in a salt it's usually smaller, and in an alloy it also counts how the atoms share the space.", "Our own script averages the atoms' charges, and gives any maximum of the density on a bond between two like atoms of a non-metal or metalloid to those atoms.", "Electrons between the atoms, as in an electride, count as an atom's unless the density has a maximum there.", "The values leave out spin–orbit coupling."], "values": {"mean_charges_e": {"Ca": 1.44, "Pd": -0.97, "Zn": -0.03, "Sn": 0.02}, "charges_of_unlike_sites_e": {"Pd1": -0.8, "Pd2": -1.06, "Sn1": 0.24, "Sn2": 0.24, "Sn3": -0.2}, "mean_basin_volumes_Å3": {"Ca": 15.3, "Pd": 24.7, "Zn": 18.0, "Sn": 25.1}}, "structure": {"cell": {"a": 4.45, "c": 11.272}, "sites": [["Ca", "2g", 0, 0.5, 0.2445], ["Pd", "1a", 0, 0, 0], ["Pd", "2g", 0, 0.5, 0.6341], ["Zn", "1b", 0.5, 0.5, 0], ["Sn", "1c", 0.5, 0.5, 0.5], ["Sn", "1d", 0, 0, 0.5], ["Sn", "2g", 0, 0.5, 0.866]], "relaxed_in": "r²SCAN", "starting_structure": "a calculated one from the Alexandria database"}, "ground_state": {"method": "r²SCAN", "program": "our DFT code", "energy_above_hull_meV_per_atom": 59, "magnetic_order": "none"}, "run_times": {"this_property": ["Our DFT code, r²SCAN single point with Bader charges (10 atoms, 384 k-points): 1.8 min on 4 vCPUs (Intel Xeon)."]}}